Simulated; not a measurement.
{"formula": "KTi6S8", "space_group": "P-3", "property": "electric field gradients and quadrupole couplings", "method": {"name": "r²SCAN", "program": "dft", "known_error": "In our tests on 74 crystals, 83 quadrupole couplings of various elements lay typically 10% from the measured ones, and within 25% four times in five, though small ones can be far off."}, "notes": ["The gradients are for atoms at rest. Vzz is the tensor's principal value of largest size. A coupling is the size of eQVzz/h, for the isotope's tabulated quadrupole moment Q (Stone, IAEA, INDC(NDS)-0833, 2021). A site's number counts its element's sites in the structure's order."], "caution": "Some of these results are doubtful; see the notes after them.", "values": {"sites": {"K": {"Vzz_1e21_V_per_m2": 4.01, "asymmetry": 0.0, "isotope": "39K", "quadrupole_coupling_size_MHz": 5.84, "highest_NQR_line_MHz": 2.92}, "Ti": {"Vzz_1e21_V_per_m2": -2.4, "asymmetry": 0.98, "isotope": "49Ti", "quadrupole_coupling_size_MHz": 14.3, "highest_NQR_line_MHz": 2.76}, "S1": {"Vzz_1e21_V_per_m2": 2.62, "asymmetry": 0.0, "isotope": "33S", "quadrupole_coupling_size_MHz": 4.4, "highest_NQR_line_MHz": 2.2}, "S2": {"Vzz_1e21_V_per_m2": -1.72, "asymmetry": 0.91, "isotope": "33S", "quadrupole_coupling_size_MHz": 2.89, "highest_NQR_line_MHz": 1.63}}}, "structure": {"cell": {"a": 9.454, "c": 3.449}, "sites": [["K", "1a", 0, 0, 0], ["Ti", "6g", 0.1351, 0.4895, 0.2495], ["S", "2d", "1/3", "2/3", 0.7497], ["S", "6g", 0.0475, 0.6921, 0.2512]], "relaxed_in": "r²SCAN", "starting_structure": "a guess, made by putting other elements into another crystal's structure, and relaxing or resizing it with learned potentials"}, "ground_state": {"method": "r²SCAN", "program": "dft", "energy_above_hull_meV_per_atom": 0, "magnetic_order": "none"}, "notes_on_the_results": {"notes": ["At K, S1 and S2, a coarser mesh of k-points may change the gradient by up to a quarter, or by 0.04 × 10²¹ V/m² where it is small.", "Where the asymmetry is near 1, Vzz's sign and axis say little."]}, "run_times": {"this_property": ["r²SCAN single point with electric field gradients, 2 runs (15 atoms): 18 s (768 k-points) and 30 s (324 k-points) on 16 vCPUs (Intel Xeon)."]}}